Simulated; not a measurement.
{"material": "amorphous SiO₂/largely crystalline HfO₂ with an oxide layer of 50% Mo and 50% Tm", "family": "dipole layers between amorphous silica and largely crystalline hafnia", "design": {"dopant": "Mo", "codopant": "Tm", "share": 50}, "added_cations_1e14_per_cm2": {"Mo": 3.63, "Tm": 3.63}, "method": "Learned potentials made this structure. NEP89 quenched the two films, and PET-MAD relaxed them, and then, with every mass set to 25 u, melted the middle of the stack at 5000 K, held it at 3200 K for 4.5 ps, cooled it to 1400 K in 9 ps and then to 100 K, and relaxed it. r²SCAN in our DFT code at 500 eV (PAW, Γ point, dipole correction) then relaxed it for up to 12 steps, towards 0.12 eV/Å. Atoms tagged 0 stayed where the potentials put them, and those tagged 2 moved as one body. The undoped stacks' and crystalline oxides' values were calculated beforehand in our DFT code, with the same PAW files. A threshold shift is the vacuum step of a blank, which is the same stack with a layer of HfO₂, less this stack's. The learned potential is poor for open 4f shells, so it melted Lu in place of Tm, and only the DFT relaxation tells the two apart. There Tm is trivalent, with its 4f electrons held in the core, so their levels are left out of the gap.", "check_against_measurements": "This method missed its check: for six elements, differences between mean shifts were 0.32 V off, where 0.25 was allowed and predicting no change gives 0.44. That supports a large change's direction, and not its size. The other quantities are unchecked. No measured shift was compared for Mo. No measured shift was compared for Tm.", "limits": "There is no silicon channel, gate metal or fixed charge, and the layer was put at the interface by hand. The potentials have no explicit long-range electrostatics. PET-MAD's energies favour large dipoles more than r²SCAN's do, so it probably exaggerates differences between layers. The slab's free faces can set its gap. The melt's height is fixed by an assumed volume for each oxide, which the added thickness mostly repeats.", "note": "This is one small glass. Its step scatters from glass to glass by 0.6 to 1.2 V, depending on the layer, so only the mean of many is a prediction. A state's shares are as our DFT code divides it among the atoms, and another division would give other shares.", "caution": "Some of these results are doubtful; see the notes after them.", "zero_of_the_shifts": "The blank only adds HfO₂ to HfO₂, which should shift nothing, yet its vacuum step lies 0.26 ± 0.05 V from that of the stack with no layer, for an unknown cause. So the zero of these shifts is unsure by about that much, and those from the blank were mostly more negative than the measured ones. This layer's mean shift is negative from the blank and positive from the stack with no layer, so the calculation doesn't show which way it moves a threshold.", "threshold_shift_of_all_cells_V": {"mean": -0.023, "standard_error": 0.073, "cells": 126, "mean_from_the_stack_with_no_layer": 0.239}, "r2SCAN": {"vacuum_step_hafnia_less_silica_eV": -3.033, "slab_gap_eV": 1.192, "highest_filled_state_shares": {"O": 0.94, "Si": 0.05, "Hf": 0.0, "Mo": 0.0, "Tm": 0.0}, "lowest_empty_state_shares": {"O": 0.4, "Si": 0.0, "Hf": 0.03, "Mo": 0.57, "Tm": 0.0}, "threshold_shift_V": 1.756, "largest_force_left_eV_per_angstrom": 0.075, "dopants": {"Mo": {"effective_coordination_number": 3.7, "oxygen_bond_angstrom": 1.774, "share_of_its_oxygens_on_Si": 0.18, "share_of_its_oxygens_on_Hf": 0.47}, "Tm": {"effective_coordination_number": 5.29, "oxygen_bond_angstrom": 2.227, "share_of_its_oxygens_on_Si": 0.16, "share_of_its_oxygens_on_Hf": 0.58}}, "Si_O_Si_bridges": 45, "oxygens_on_one_Si": 7, "O_O_bonds": 0}, "structure_from_the_learned_potentials": {"cell_angstrom": [10.5, 10.5, 30.0], "elements": "O O O O O O Si O Si Si Si O O O O O Si Si Si O O O O O O Si Si Si O O O Si O O O O Si O O O O Si O O O O Si Si O O Si Si O O Si O O O O O Si Si Si Si O O O Si O O O Si O O Hf O O Hf Hf Hf O O O Hf O O O O Hf O O O Hf O O Hf O O O O Hf O Hf O O Hf O O O O O O Hf Hf Hf O Hf Hf O O O Hf Hf O Hf O O O Hf O Hf O O O O O O O O Hf Hf O O Hf O Mo O O Tm O O O Tm O Mo O O O Tm O O O Mo Mo O O Tm O O O", "tags": "01000110010010111010110110011101111010000110111101110000110000011010101022221112112112212212212122211122122221112211111112221112121121212122221111111111111111111111111111", "positions_angstrom": [[2.609, 7.785, 8.239], [7.696, 5.463, 12.639], [5.663, 5.964, 8.456], [4.306, 8.141, 6.29], [8.296, 1.01, 6.127], [8.622, 7.276, 14.427], [8.754, 2.308, 10.77], [8.242, 5.737, 7.45], [5.286, 4.387, 8.389], [8.531, 3.36, 15.636], [10.488, 8.053, 6.404], [6.395, 3.799, 7.38], [3.809, 2.925, 11.577], [2.153, 3.563, 5.67], [5.332, 3.822, 9.85], [0.934, 9.558, 9.735], [2.479, 3.778, 11.52], [8.825, 5.439, 5.964], [1.271, 8.054, 9.142], [3.838, 4.085, 7.727], [5.075, 1.082, 10.357], [2.242, 5.206, 12.247], [0.274, 1.742, 5.96], [7.217, 2.239, 10.408], [5.574, 8.268, 11.207], [6.728, 1.001, 6.457], [0.624, 3.317, 6.204], [4.83, 8.132, 12.648], [7.63, 7.138, 9.731], [9.581, 0.864, 10.725], [6.477, 1.127, 8.085], [5.869, 0.181, 9.258], [4.346, 8.761, 16.411], [7.105, 9.78, 9.912], [6.097, 3.261, 12.345], [6.797, 8.0, 7.474], [0.707, 3.195, 9.273], [1.538, 8.068, 5.886], [9.853, 0.628, 8.155], [2.889, 5.972, 6.215], [6.051, 10.086, 6.033], [1.994, 6.803, 11.973], [1.248, 1.664, 9.455], [4.785, 4.361, 5.31], [4.388, 9.431, 13.471], [1.807, 4.05, 10.07], [5.491, 2.615, 10.928], [0.156, 0.468, 9.547], [9.567, 6.902, 5.666], [9.694, 3.301, 9.866], [7.558, 6.994, 13.184], [7.104, 8.355, 10.686], [9.976, 4.324, 5.635], [4.895, 9.647, 8.355], [7.15, 6.618, 8.268], [6.222, 2.207, 5.473], [3.486, 7.346, 12.256], [1.459, 7.102, 10.438], [7.487, 4.775, 5.201], [0.604, 3.731, 7.759], [3.409, 4.463, 6.193], [5.507, 8.925, 7.036], [6.265, 3.812, 5.759], [7.495, 3.845, 12.858], [0.921, 7.485, 12.959], [0.049, 7.833, 8.056], [6.61, 6.791, 16.393], [2.859, 7.511, 6.655], [7.502, 3.633, 14.454], [9.984, 9.557, 6.055], [8.023, 8.123, 12.056], [9.77, 0.587, 6.548], [8.854, 3.588, 22.785], [1.861, 8.839, 22.792], [7.105, 10.253, 23.27], [3.605, 1.193, 24.799], [3.601, 4.706, 21.116], [3.571, 0.773, 19.267], [1.841, 3.333, 20.667], [5.356, 2.34, 24.373], [2.05, 7.317, 18.91], [1.802, 1.896, 19.14], [3.61, 8.884, 24.75], [0.094, 0.799, 19.484], [3.668, 7.406, 20.821], [1.858, 6.117, 22.982], [7.107, 6.444, 24.794], [0.143, 4.676, 21.094], [7.106, 5.003, 23.269], [1.857, 3.589, 22.787], [8.827, 4.752, 16.368], [5.36, 3.586, 22.786], [3.606, 10.252, 23.273], [7.134, 9.953, 21.154], [8.856, 8.837, 22.788], [7.144, 5.885, 19.498], [0.108, 6.444, 24.796], [5.355, 0.866, 22.984], [7.107, 1.194, 24.795], [8.849, 1.874, 19.235], [8.819, 6.732, 16.476], [9.98, 2.791, 14.972], [8.856, 2.341, 24.37], [3.608, 3.635, 24.744], [1.796, 9.88, 18.985], [1.859, 7.588, 24.374], [1.857, 0.867, 22.984], [0.106, 1.195, 24.797], [3.608, 6.442, 24.795], [3.724, 2.198, 20.706], [5.32, 10.059, 19.33], [1.952, 4.666, 19.126], [0.107, 10.254, 23.273], [3.607, 5.003, 23.268], [8.866, 8.58, 20.668], [0.032, 7.478, 20.539], [5.4, 3.355, 20.641], [3.521, 5.894, 19.412], [8.749, 4.668, 19.236], [0.22, 6.664, 17.022], [1.589, 9.252, 15.363], [5.357, 7.589, 24.37], [1.857, 2.34, 24.372], [0.106, 8.885, 24.748], [5.317, 8.652, 20.71], [8.466, 7.078, 18.49], [7.1, 4.725, 21.172], [8.856, 0.864, 22.982], [1.874, 8.57, 20.613], [5.355, 8.838, 22.785], [7.145, 0.711, 19.534], [3.492, 9.96, 21.059], [5.357, 6.115, 22.98], [0.123, 2.178, 20.985], [7.104, 8.886, 24.745], [1.301, 2.856, 12.395], [7.107, 3.637, 24.746], [7.056, 2.194, 20.966], [0.104, 3.636, 24.743], [0.106, 5.004, 23.269], [8.857, 7.589, 24.373], [8.858, 6.116, 22.982], [10.292, 0.688, 17.274], [8.89, 3.317, 20.714], [9.426, 8.832, 16.483], [8.726, 0.089, 16.622], [5.386, 7.401, 18.841], [5.279, 3.468, 16.461], [0.124, 5.87, 19.114], [3.975, 0.966, 17.221], [5.984, 7.296, 13.545], [0.202, 0.394, 13.287], [3.533, 10.35, 15.064], [7.102, 7.449, 20.781], [0.678, 1.972, 13.819], [7.844, 2.191, 16.555], [8.891, 9.869, 19.16], [5.633, 2.048, 18.855], [1.071, 8.604, 17.258], [0.149, 9.959, 21.103], [3.849, 6.052, 17.118], [5.379, 4.853, 19.203], [5.638, 1.855, 16.732], [5.058, 7.302, 17.039], [7.057, 0.092, 17.398], [5.456, 1.095, 15.176], [10.391, 8.812, 14.054], [2.114, 1.627, 14.715], [8.649, 0.186, 14.919], [8.79, 2.983, 12.294]]}, "structure_after_r2SCAN": {"cell_angstrom": [10.5, 10.5, 30.0], "elements": "O O O O O O Si O Si Si Si O O O O O Si Si Si O O O O O O Si Si Si O O O Si O O O O Si O O O O Si O O O O Si Si O O Si Si O O Si O O O O O Si Si Si Si O O O Si O O O Si O O Hf O O Hf Hf Hf O O O Hf O O O O Hf O O O Hf O O Hf O O O O Hf O Hf O O Hf O O O O O O Hf Hf Hf O Hf Hf O O O Hf Hf O Hf O O O Hf O Hf O O O O O O O O Hf Hf O O Hf O Mo O O Tm O O O Tm O Mo O O O Tm O O O Mo Mo O O Tm O O O", "tags": "01000110010010111010110110011101111010000110111101110000110000011010101022221112112112212212212122211122122221112211111112221112121121212122221111111111111111111111111111", "positions_angstrom": [[2.609, 7.785, 8.239], [7.718, 5.309, 12.6], [5.663, 5.964, 8.456], [4.306, 8.141, 6.29], [8.296, 1.01, 6.127], [8.574, 7.071, 14.415], [8.759, 2.231, 10.749], [8.242, 5.737, 7.45], [5.286, 4.387, 8.389], [8.512, 3.111, 15.606], [10.488, 8.053, 6.404], [6.395, 3.799, 7.38], [3.803, 2.885, 11.539], [2.153, 3.563, 5.67], [5.36, 3.806, 9.849], [0.955, 9.533, 9.734], [2.47, 3.719, 11.506], [8.825, 5.439, 5.964], [1.271, 8.031, 9.132], [3.838, 4.085, 7.727], [5.065, 1.046, 10.35], [2.258, 5.133, 12.256], [0.274, 1.742, 5.96], [7.222, 2.185, 10.392], [5.554, 8.171, 11.206], [6.728, 1.001, 6.457], [0.624, 3.317, 6.204], [4.824, 7.976, 12.642], [7.637, 7.115, 9.738], [9.591, 0.798, 10.708], [6.477, 1.127, 8.085], [5.874, 0.164, 9.248], [3.896, 8.227, 16.461], [7.077, 9.747, 9.955], [6.087, 3.139, 12.347], [6.797, 8.0, 7.474], [0.696, 3.166, 9.258], [1.538, 8.068, 5.886], [9.853, 0.628, 8.155], [2.889, 5.972, 6.215], [6.051, 10.086, 6.033], [1.962, 6.708, 11.932], [1.257, 1.641, 9.447], [4.785, 4.361, 5.31], [4.486, 9.238, 13.559], [1.773, 4.022, 10.084], [5.483, 2.572, 10.9], [0.173, 0.436, 9.527], [9.567, 6.902, 5.666], [9.69, 3.244, 9.868], [7.528, 6.824, 13.145], [7.082, 8.307, 10.694], [9.976, 4.324, 5.635], [4.895, 9.647, 8.355], [7.15, 6.618, 8.268], [6.222, 2.207, 5.473], [3.422, 7.308, 12.256], [1.446, 7.048, 10.411], [7.487, 4.775, 5.201], [0.604, 3.731, 7.759], [3.409, 4.463, 6.193], [5.507, 8.925, 7.036], [6.265, 3.812, 5.759], [7.498, 3.7, 12.838], [0.844, 7.303, 12.92], [0.049, 7.833, 8.056], [6.584, 6.636, 16.316], [2.859, 7.511, 6.655], [7.498, 3.462, 14.436], [9.984, 9.557, 6.055], [7.983, 8.021, 12.087], [9.77, 0.587, 6.548], [8.914, 2.977, 22.663], [1.921, 8.228, 22.67], [7.164, 9.642, 23.148], [3.664, 0.582, 24.677], [3.664, 4.119, 21.005], [3.628, 0.217, 19.124], [1.906, 2.759, 20.541], [5.416, 1.729, 24.251], [2.144, 6.731, 18.806], [1.863, 1.33, 19.038], [3.669, 8.273, 24.628], [0.148, 0.252, 19.37], [3.716, 6.819, 20.758], [1.917, 5.506, 22.86], [7.167, 5.833, 24.672], [0.214, 4.099, 20.969], [7.166, 4.392, 23.147], [1.916, 2.978, 22.666], [8.732, 4.481, 16.424], [5.419, 2.975, 22.664], [3.665, 9.641, 23.151], [7.198, 9.354, 21.028], [8.916, 8.226, 22.666], [7.214, 5.322, 19.366], [0.167, 5.832, 24.674], [5.414, 0.255, 22.862], [7.166, 0.583, 24.673], [8.89, 1.348, 19.153], [8.839, 6.458, 16.405], [9.975, 2.588, 14.989], [8.915, 1.73, 24.248], [3.667, 3.024, 24.622], [1.833, 9.306, 18.821], [1.918, 6.977, 24.252], [1.916, 0.256, 22.862], [0.165, 0.584, 24.675], [3.668, 5.831, 24.673], [3.796, 1.624, 20.577], [5.388, 9.518, 19.22], [2.029, 4.098, 19.008], [0.166, 9.643, 23.151], [3.666, 4.392, 23.146], [8.9, 7.993, 20.478], [0.09, 6.908, 20.403], [5.468, 2.788, 20.525], [3.596, 5.327, 19.328], [8.828, 4.153, 19.138], [0.259, 6.245, 16.892], [1.548, 9.065, 15.21], [5.417, 6.978, 24.248], [1.916, 1.729, 24.25], [0.165, 8.274, 24.626], [5.355, 8.086, 20.595], [8.518, 6.654, 18.465], [7.166, 4.153, 21.039], [8.916, 0.253, 22.86], [1.916, 7.999, 20.482], [5.414, 8.226, 22.663], [7.195, 0.172, 19.448], [3.539, 9.373, 20.927], [5.417, 5.504, 22.858], [0.184, 1.604, 20.873], [7.164, 8.275, 24.623], [1.316, 2.786, 12.419], [7.166, 3.026, 24.624], [7.109, 1.618, 20.9], [0.163, 3.025, 24.621], [0.166, 4.393, 23.148], [8.917, 6.978, 24.251], [8.917, 5.505, 22.86], [10.316, 0.433, 17.186], [8.958, 2.771, 20.6], [9.6, 8.485, 16.44], [8.836, -0.317, 16.57], [5.317, 6.892, 18.727], [5.353, 3.117, 16.492], [0.211, 5.327, 18.94], [4.081, 0.5, 17.146], [5.943, 7.057, 13.492], [0.214, 0.285, 13.205], [3.484, 10.127, 15.084], [7.119, 6.86, 20.663], [0.698, 1.835, 13.793], [7.836, 1.898, 16.485], [8.941, 9.364, 19.032], [5.728, 1.557, 18.769], [1.448, 8.009, 17.013], [0.212, 9.377, 20.97], [3.943, 5.471, 16.967], [5.445, 4.327, 19.107], [5.787, 1.512, 16.66], [4.956, 6.87, 16.939], [7.143, -0.29, 17.298], [5.463, 0.846, 15.101], [10.317, 8.682, 13.954], [2.12, 1.451, 14.701], [8.716, -0.173, 14.867], [8.802, 2.851, 12.298]]}, "notes_on_the_results": {"known_limit": "Where our DFT code holds a lanthanide's 4f shell in the core, it uses pslibrary's PAW files with an added f projector. That projector was set by agreement with VASP, so a repeat in VASP isn't wholly independent. "}, "run_times": ["melt and quench of 2 cells with the learned potential PET-MAD, 64 runs (170 atoms): 2,460 to 6,256 s each on 4 vCPUs (AMD EPYC, Intel Xeon).", "r²SCAN relaxation in our DFT code, 127 runs (170 atoms): 142 to 1,276 s each on 16 vCPUs (AMD EPYC, Intel Xeon).", "HSE06 single point in our DFT code, 4 runs (170 atoms): 620 to 1,234 s each on 16 vCPUs (AMD EPYC, Intel Xeon)."]}